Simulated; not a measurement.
{"formula": "C13H14BrN3O2", "space_group": "P-1", "property": "band gap under pressure", "method": {"name": "r²SCAN+rVV10, from cells of slightly less and more volume with the shape and atoms relaxed, at 0 K", "program": "dft", "known_error": "In our tests of r²SCAN on nine mostly stiff crystals without moments, the gap's dE/d ln V was on average 1.0 eV from the measured one and its dE/dP 7 meV per GPa, though a soft crystal's error per GPa can be many times that."}, "notes": ["Its molecules, chains or layers are only weakly bound to one another, so the modulus, and any slope per GPa, is rough.", "The remaining notes are on the crystal's structure and ground state.", "In a crystal of molecules, the gap in r²SCAN+rVV10 was typically 35 to 45% narrower than by G₀W₀ in our tests."], "caution": "Some of these results are doubtful; see the notes after them.", "structure": {"cell": {"a": 6.85, "b": 7.404, "c": 13.107, "alpha": 90.26, "beta": 91.69, "gamma": 104.47}, "sites": [["C", "2i", 0.0028, 0.142, 0.2828], ["C", "2i", 0.0527, 0.7513, 0.6417], ["C", "2i", 0.0602, 0.0526, 0.7142], ["C", "2i", 0.0498, 0.3068, 0.1049], ["C", "2i", 0.1464, 0.6514, 0.8644], ["C", "2i", 0.1396, 0.0024, 0.148], ["C", "2i", 0.1339, 0.1962, 0.1915], ["C", "2i", 0.1705, 0.845, 0.5644], ["C", "2i", 0.1802, 0.1453, 0.6381], ["C", "2i", 0.2345, 0.0377, 0.5614], ["C", "2i", 0.2207, 0.4831, 0.0902], ["C", "2i", 0.3458, 0.503, 0.1888], ["C", "2i", 0.4322, 0.2827, 0.3104], ["H", "2i", 0.0093, 0.6006, 0.643], ["H", "2i", 0.0139, 0.2721, 0.8096], ["H", "2i", 0.0208, 0.2205, 0.0357], ["H", "2i", 0.1644, 0.6055, 0.0743], ["H", "2i", 0.2279, 0.2963, 0.6367], ["H", "2i", 0.3099, 0.8827, 0.9402], ["H", "2i", 0.2781, 0.5699, 0.2491], ["H", "2i", 0.3258, 0.1048, 0.4999], ["H", "2i", 0.3111, 0.4608, 0.0264], ["H", "2i", 0.3621, 0.3351, 0.3749], ["H", "2i", 0.4232, 0.1346, 0.322], ["H", "2i", 0.4512, 0.7615, 0.8687], ["H", "2i", 0.4088, 0.6431, 0.6902], ["H", "2i", 0.5024, 0.5816, 0.1814], ["O", "2i", 0.1478, 0.5073, 0.8158], ["O", "2i", 0.2349, 0.9776, 0.074], ["N", "2i", 0.0191, 0.8694, 0.2045], ["N", "2i", 0.3143, 0.7807, 0.8894], ["N", "2i", 0.3402, 0.3093, 0.2123], ["Br", "2i", 0.2496, 0.7017, 0.4592]], "relaxed_in": "r²SCAN+rVV10", "starting_structure": "a measured one from the Crystallography Open Database"}, "values": {"gap_slope_with_pressure_meV_per_GPa": -32.4, "gap_slope_with_log_volume_eV": 0.46, "least_direct_gap_slope_with_log_volume_eV": 0.14, "hydrostatic_bulk_modulus_GPa": 14.2}, "ground_state": {"method": "r²SCAN+rVV10", "program": "dft", "energy_above_hull_meV_per_atom": 212, "band_gap_eV": 3.41, "magnetic_order": "none"}, "notes_on_the_results": {"notes": ["With 2% less and more volume (steps of 0.02 in ln V), and the shape and atoms relaxed, the pressure changes by +0.31 and −0.26 GPa, which is a bulk modulus of 14.2 GPa. Each 1% of volume changes a by 0.27%, b by 0.28% and c by 0.45%, and the angles too.", "The r²SCAN+rVV10 gap changes by −9 meV when squeezed and by +9 meV when stretched, so dE/d ln V is 0.46 eV and dE/dP is −32.4 meV per GPa.", "The least direct gap changes by −2 meV when squeezed and by +3 meV when stretched, so its dE/d ln V is 0.14 eV and its dE/dP is −10.0 meV per GPa.", "A slope of under 1 eV in the volume is within the method's error, so even its sign is unsure."]}, "run_times": {"this_property": ["r²SCAN+rVV10 relaxation in a fixed cell, 11 runs (66 atoms, 72 k-points): from 38 s (1 step) to 6.2 min (11 steps) on 16 vCPUs, summing to 30 min.", "r²SCAN+rVV10 single point with band energies, 3 runs (66 atoms, 18 k-points, bands at 38 k-points): 23 to 42 s each on 16 vCPUs (Intel Xeon), summing to 96 s.", "Together these used 8.6 vCPU-hours."]}}